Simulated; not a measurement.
{"formula": "In2Ga2Al", "space_group": "P4/mbm", "property": "electric field gradients and quadrupole couplings", "method": {"name": "r²SCAN", "program": "dft", "known_error": "In our tests on 74 crystals, 83 quadrupole couplings of various elements lay typically 10% from the measured ones, and within 25% four times in five, though small ones can be far off."}, "notes": ["The gradients are for atoms at rest. Vzz is the tensor's principal value of largest size. A coupling is the size of eQVzz/h, for the isotope's tabulated quadrupole moment Q (Stone, IAEA, INDC(NDS)-0833, 2021).", "Spin–orbit coupling is left out, which can move the gradients at and beside In. In our tests it moved some heavy elements' by next to nothing, and Bi's in Bi₂Se₃ by over half."], "caution": "Some of these results are doubtful; see the notes after them.", "values": {"sites": {"In": {"Vzz_1e21_V_per_m2": 4.36, "asymmetry": 1.0, "isotope": "115In", "quadrupole_coupling_size_MHz": 81.3, "highest_NQR_line_MHz": 12.4}, "Ga": {"Vzz_1e21_V_per_m2": 3.61, "asymmetry": 0.46, "isotope": "69Ga", "quadrupole_coupling_size_MHz": 14.9, "highest_NQR_line_MHz": 7.73}, "Al": {"Vzz_1e21_V_per_m2": 2.33, "asymmetry": 0.0, "Vzz_axis": "along c", "isotope": "27Al", "quadrupole_coupling_size_MHz": 8.27, "highest_NQR_line_MHz": 2.48}}}, "structure": {"cell": {"a": 6.967, "c": 4.434}, "sites": [["In", "4g", 0.1821, 0.6821, 0], ["Ga", "4h", 0.3687, 0.8687, 0.5], ["Al", "2b", 0, 0, 0.5]], "relaxed_in": "r²SCAN", "starting_structure": "a calculated one from the Alexandria database"}, "ground_state": {"method": "r²SCAN", "program": "dft", "energy_above_hull_meV_per_atom": 131, "magnetic_order": "none"}, "notes_on_the_results": {"notes": ["By Löwdin's projections, Al's p orbital along the axis of Vzz holds 0.54 electrons, and the two across it 0.64 each on average. These counts move charge from anions to cations, so they compare only between sites with like neighbours, and to about 0.03 electron. In our tests an imbalance of under 0.2 electron followed the gradient poorly.", "At In and Ga, a coarser mesh of k-points may change the gradient by up to a quarter, or by 0.04 × 10²¹ V/m² where it is small.", "Where the asymmetry is near 1, Vzz's sign and axis say little."]}, "run_times": {"this_property": ["r²SCAN single point with electric field gradients, 2 runs (10 atoms): 7 s (882 k-points) and 25 s (1,944 k-points) on 16 vCPUs.", "r²SCAN single point (10 atoms, 432 k-points): 27 s on 4 vCPUs (Intel Xeon).", "Together these used 10 vCPU-minutes."]}}